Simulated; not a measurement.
{"formula": "Ba4AuI2Br", "space_group": "P2/m", "property": "Mössbauer parameters", "of": {"nucleus": "197Au"}, "method": {"name": "r²SCAN+rVV10", "program": "dft", "known_error": "Those of linear gold(I) were 11 to 38% too small, and those of square-planar gold(III) up to 1.9 mm/s off, most of all where the measured one is near zero. These runs use the DFT code's usual PAW data, as the ground state did."}, "notes": ["The hyperfine field rests on the calculated magnetic order, leaves out its orbital and dipolar parts, which can be as large, and isn't given as a value. It has hardly been tested at this nucleus, and may be several times off.", "Spin–orbit coupling is left out, which can move the gradients at and beside Au and I. In our tests it moved some heavy elements' by next to nothing, and Bi's in Bi₂Se₃ by over half.", "The gradients are those of the magnetic state, whose order, uneven filling of the orbitals or slight distortion can give a site a gradient or an asymmetry that the structure's symmetry forbids.", "Where the asymmetry is near 1, the signs and Vzz's axis say little.", "The line was fitted to shifts from −1.47 to +2.45 mm/s, so one outside that range may be further off.", "The remaining notes are on the crystal's structure and ground state.", "Without a U, r²SCAN+rVV10 can turn an insulating oxide or halide with moments into a metal.", "r²SCAN+rVV10 can give a metal moments that are too large, or that the real one lacks, and can choose the wrong order."], "values": {"sites": {"Au": {"isomer_shift_mm_per_s": null, "quadrupole_splitting_mm_per_s": -0.39, "Vzz_1e21_V_per_m2": -3.25, "asymmetry": 0.95, "Vzz_axis": "towards a neighbouring Ba", "contact_hyperfine_field_T": null}}}, "structure": {"cell": {"a": 8.333, "b": 4.682, "c": 8.698, "beta": 107.68}, "sites": [["Ba", "2m", 0.246, 0, 0.7747], ["Ba", "2n", 0.226, 0.5, 0.216], ["Au", "1a", 0, 0, 0], ["I", "1f", 0, 0.5, 0.5], ["I", "1g", 0.5, 0, 0.5], ["Br", "1e", 0.5, 0.5, 0]], "relaxed_in": "r²SCAN+rVV10", "starting_structure": "a calculated one from the Alexandria database"}, "ground_state": {"method": "r²SCAN+rVV10", "program": "dft", "energy_above_hull_meV_per_atom": 28, "magnetic_order": "antiferromagnetic"}, "notes_on_the_results": {"notes": ["The parameters are for atoms at rest. Velocities are for the γ ray of 77.3 keV. The splitting has the sign of eQVzz, for the ground level's tabulated quadrupole moment Q of +547 mb (Stone, IAEA, INDC(NDS)-0833, 2021).", "At Au the isomer shift comes out as +7.82 mm/s.", "At Au the calculation gives a contact hyperfine field of size 142.8 T.", "By Löwdin's projections in the DFT code, Au's d orbitals hold 9.64 electrons, and dxy + dx²−y² − (dxz + dyz)/2 − dz² is +0.01, with z along the axis of Vzz. These counts move charge from anions to cations, so they compare only between sites with like neighbours, and to about 0.03 electron. A positive imbalance makes Vzz more positive, but uneven p orbitals, which aren't counted, often outweigh it.", "The isomer shift is against a source in Pt, from the density at the nucleus by a straight line that is fitted to the measured shifts of 12 sites. It misses those by nearly a fifth of their range, so the shift isn't given as a value."]}, "run_times": {"this_property": ["r²SCAN+rVV10 single point with electric field gradients (16 atoms, 336 k-points, spin-polarised): 1.8 min on 16 vCPUs (Intel Xeon).", "r²SCAN+rVV10 single point with electric field gradients on a coarser k-mesh as a check (16 atoms, 135 k-points, spin-polarised): 78 s on 16 vCPUs (Intel Xeon).", "r²SCAN+rVV10 single point (16 atoms, 135 k-points, spin-polarised): 91 s on 16 vCPUs (Intel Xeon).", "Together these used 74 vCPU-minutes."]}}